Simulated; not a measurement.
{"formula": "AgNbO3", "space_group": "Pbcm", "property": "formation and cohesive energy", "units": {"formation energy": "eV per atom", "cohesive energy": "eV per atom"}, "notes": ["The measured volume is a single paper's, mostly at room temperature, and other papers' can differ from it by 1 or 2%.", "These energies are for 0 K, without zero-point motion, and without spin–orbit coupling unless their method names it.", "The starting structure is a measured one from the Crystallography Open Database, with 40 atoms in the primitive cell.", "A method without structure_from relaxed the crystal itself. Its time sums all of its runs on this crystal, with any search of magnetic orders. A method with structure_from starts from that ground state, whose runs its time leaves out, and so does one with relaxed_again_from, which then relaxes the crystal by its own method. Runs on elements and free atoms, which many crystals share, are mostly left out too. Machines differ, so like runs' times can differ severalfold. K-points are counted before symmetry."], "calculated": {"the local density approximation": [{"method": "LDA", "program": "our DFT code", "notes": ["Its PAW files were made for PBE, and in tests two programs' LDA formation energies typically differed by 0.01 eV per atom, and by 0.02 in oxides."], "values": {"formation energy": -2.104}, "volume_above_measured_percent": -4.5, "vCPU_hours": 0.38, "longest_run": "Our DFT code, LDA single point (40 atoms, 18 k-points, spin-polarised): 24 s on 4 vCPUs (AMD EPYC)"}], "GGAs": [{"method": "BLYP", "program": "our DFT code", "values": {"formation energy": -1.978}, "volume_above_measured_percent": 8.4, "vCPU_hours": 0.37, "longest_run": "Our DFT code, BLYP single point (40 atoms, 18 k-points, spin-polarised): 27 s on 4 vCPUs (AMD EPYC)"}, {"method": "PBE", "program": "VASP 6.6.1", "values": {"formation energy": -1.843}, "volume_above_measured_percent": 3.9}, {"method": "PBE", "program": "our DFT code", "values": {"formation energy": -1.841}, "volume_above_measured_percent": 3.9, "vCPU_hours": 0.43, "longest_run": "Our DFT code, PBE single point with band energies (40 atoms, 18 k-points, bands at 10 k-points): 25 s on 4 vCPUs (AMD EPYC)"}, {"method": "PBEsol", "program": "our DFT code", "values": {"formation energy": -1.879}, "volume_above_measured_percent": -1.2, "vCPU_hours": 0.48, "longest_run": "Our DFT code, PBEsol single point with band energies (40 atoms, 18 k-points, bands at 37 k-points): 48 s on 16 vCPUs (AMD EPYC)"}, {"method": "PBEsol", "program": "VASP 6.6.1", "values": {"formation energy": -1.887}, "volume_above_measured_percent": -1.1}, {"method": "revPBE", "program": "our DFT code", "values": {"formation energy": -1.715}, "volume_above_measured_percent": 7.4, "vCPU_hours": 0.44, "longest_run": "Our DFT code, revPBE single point (40 atoms, 18 k-points, spin-polarised): 27 s on 4 vCPUs (AMD EPYC)"}, {"method": "RPBE", "program": "our DFT code", "values": {"formation energy": -1.714}, "volume_above_measured_percent": 9.0, "vCPU_hours": 0.28, "longest_run": "Our DFT code, RPBE single point (40 atoms, 18 k-points, spin-polarised): 25 s on 4 vCPUs (AMD EPYC)"}], "GGAs with dispersion forces": [{"method": "BEEF-vdW", "program": "VASP 6.6.1", "values": {"formation energy": -1.881}, "volume_above_measured_percent": 6.0}, {"method": "optB86b-vdW", "program": "VASP 6.6.1", "values": {"formation energy": -2.001}, "volume_above_measured_percent": 0.8}, {"method": "optB88-vdW", "program": "VASP 6.6.1", "values": {"formation energy": -2.089}, "volume_above_measured_percent": 2.1}, {"method": "PBE+D3", "program": "our DFT code", "values": {"formation energy": -1.848}, "volume_above_measured_percent": 1.1, "vCPU_hours": 0.32, "longest_run": "Our DFT code, PBE+D3 single point with band energies (40 atoms, 18 k-points, bands at 8 k-points): 23 s on 4 vCPUs (AMD EPYC)"}, {"method": "rev-vdW-DF2", "program": "VASP 6.6.1", "values": {"formation energy": -1.991}, "volume_above_measured_percent": 1.1}, {"method": "revPBE+D3", "program": "our DFT code", "values": {"formation energy": -1.737}, "volume_above_measured_percent": 1.2, "vCPU_hours": 0.38, "longest_run": "Our DFT code, revPBE+D3 single point (40 atoms, 18 k-points, spin-polarised): 25 s on 4 vCPUs (AMD EPYC)"}, {"method": "rVV10", "program": "VASP 6.6.1", "values": {"formation energy": -2.052}, "volume_above_measured_percent": 4.0}, {"method": "vdW-DF-cx", "program": "VASP 6.6.1", "values": {"formation energy": -1.935}, "volume_above_measured_percent": -0.4}, {"method": "vdW-DF2", "program": "VASP 6.6.1", "values": {"formation energy": -2.19}, "volume_above_measured_percent": 9.8}, {"method": "vdW-DF3-opt2", "program": "VASP 6.6.1", "values": {"formation energy": -2.022}, "volume_above_measured_percent": 0.5}], "meta-GGAs": [{"method": "LAK", "program": "VASP 6.6.1", "values": {"formation energy": -2.206}, "volume_above_measured_percent": 5.2}, {"method": "MS2", "program": "VASP 6.6.1", "values": {"formation energy": -1.879}, "volume_above_measured_percent": 0.1}, {"method": "revTPSS", "program": "VASP 6.6.1", "notes": ["In our tests this functional took one or more elements, which it isn't run on, to energies that seem too low by over 0.1 eV per atom. A compound could do the same."], "values": {"formation energy": -1.816}, "volume_above_measured_percent": 0.5}, {"method": "r²SCAN", "program": "our DFT code", "values": {"formation energy": -2.08, "cohesive energy": 5.64}, "volume_above_measured_percent": 0.8, "vCPU_hours": 0.4, "longest_run": "Our DFT code, r²SCAN single point (40 atoms, 18 k-points, spin-polarised): 35 s on 4 vCPUs (AMD EPYC)"}, {"method": "r²SCAN", "program": "VASP 6.6.1", "values": {"formation energy": -2.089, "cohesive energy": 5.63}, "volume_above_measured_percent": 0.8}, {"method": "r²SCAN", "program": "ABINIT 10.8.3", "notes": ["With this program's PAW files, the formation energies of some oxides, nitrides and fluorides lay 0.04 to 0.07 eV per atom from another program's in tests."], "values": {"formation energy": -2.077}, "volume_above_measured_percent": 0.7}, {"method": "r²SCAN+D3", "program": "our DFT code", "values": {"formation energy": -2.085}, "volume_above_measured_percent": -0.4, "vCPU_hours": 0.39, "longest_run": "Our DFT code, r²SCAN+D3 single point (40 atoms, 18 k-points, spin-polarised): 28 s on 4 vCPUs (AMD EPYC)"}, {"method": "r²SCAN+D4", "program": "our DFT code", "values": {"formation energy": -2.123}, "volume_above_measured_percent": -0.2, "vCPU_hours": 0.39, "longest_run": "Our DFT code, r²SCAN+D4 single point (40 atoms, 18 k-points, spin-polarised): 28 s on 4 vCPUs (AMD EPYC)"}, {"method": "r²SCAN+rVV10", "program": "our DFT code", "values": {"formation energy": -2.121, "cohesive energy": 5.82}, "volume_above_measured_percent": -0.5, "vCPU_hours": 0.48, "longest_run": "Our DFT code, r²SCAN+rVV10 single point (40 atoms, 18 k-points, spin-polarised): 22 s on 16 vCPUs (Intel Xeon)"}, {"method": "SCAN", "program": "VASP 6.6.1", "values": {"formation energy": -2.085}, "volume_above_measured_percent": 0.3}], "hybrid functionals": [{"method": "B3LYP", "program": "our DFT code", "values": {"formation energy": -2.101}, "volume_above_measured_percent": 4.7, "vCPU_hours": 1.5, "longest_run": "Our DFT code, B3LYP relaxation (40 atoms, 12 k-points, 7 steps): 1.9 min on 16 vCPUs (AMD EPYC)"}, {"method": "HSE06", "program": "our DFT code", "values": {"formation energy": -1.941}, "volume_above_measured_percent": 1.0, "vCPU_hours": 1.5, "longest_run": "Our DFT code, HSE06 relaxation (40 atoms, 12 k-points, 6 steps): 88 s on 16 vCPUs (AMD EPYC)"}, {"method": "HSE06", "program": "VASP 6.6.1", "values": {"formation energy": -1.945}, "volume_above_measured_percent": 1.0}, {"method": "HSE06+D3", "program": "our DFT code", "values": {"formation energy": -1.907}, "volume_above_measured_percent": -2.1, "vCPU_hours": 1.2, "longest_run": "Our DFT code, HSE06+D3 relaxation (40 atoms, 12 k-points, 6 steps): 1.7 min on 16 vCPUs (AMD EPYC)"}, {"method": "HSEsol", "program": "our DFT code", "values": {"formation energy": -1.988}, "volume_above_measured_percent": -2.4, "vCPU_hours": 6.9, "longest_run": "Our DFT code, HSEsol relaxation (40 atoms, 12 k-points, 7 steps): 18 min on 16 vCPUs (Intel Xeon)"}, {"method": "PBE0", "program": "our DFT code", "values": {"formation energy": -1.964}, "volume_above_measured_percent": 0.9, "vCPU_hours": 1.3, "longest_run": "Our DFT code, PBE0 relaxation (40 atoms, 12 k-points, 7 steps): 2.3 min on 16 vCPUs (AMD EPYC)"}, {"method": "r²SCAN0", "program": "our DFT code", "values": {"formation energy": -2.133}, "volume_above_measured_percent": -0.7, "vCPU_hours": 2.1, "longest_run": "Our DFT code, r²SCAN0 single point with band energies (40 atoms, 18 k-points, bands at 5 k-points): 4.4 min on 16 vCPUs (AMD EPYC)"}, {"method": "r²SCANh", "program": "our DFT code", "values": {"formation energy": -2.1}, "volume_above_measured_percent": 0.2, "vCPU_hours": 1.2, "longest_run": "Our DFT code, r²SCANh relaxation (40 atoms, 12 k-points, 7 steps): 97 s on 16 vCPUs (AMD EPYC)"}]}, "without_a_value": [{"methods": ["AM05 in VASP"], "why": "It ran, and gave no value of this that we count. Its report says: Elemental O couldn't be calculated in AM05, so there is no formation energy."}, {"methods": ["r²SCAN-L in VASP"], "why": "Our set-up doesn't run it."}, {"methods": ["OFR2 in VASP"], "why": "Our set-up doesn't run it."}]}